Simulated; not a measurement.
{"material": "amorphous SiO₂/largely crystalline HfO₂ with an oxide layer of 50% Ge and 50% Ti", "family": "dipole layers between amorphous silica and largely crystalline hafnia", "design": {"dopant": "Ge", "codopant": "Ti", "share": 50}, "added_cations_1e14_per_cm2": {"Ge": 3.63, "Ti": 3.63}, "method": "Learned potentials made this structure. NEP89 quenched the two films, and PET-MAD relaxed them, and then, with every mass set to 25 u, melted the middle of the stack at 5000 K, held it at 3200 K for 4.5 ps, cooled it to 1400 K in 9 ps and then to 100 K, and relaxed it. r²SCAN at 500 eV (PAW, Γ point, dipole correction) then relaxed it for up to 12 steps, towards 0.12 eV/Å. Atoms tagged 0 stayed where the potentials put them, and those tagged 2 moved as one body. The undoped stacks' and crystalline oxides' values were calculated beforehand in the DFT code, with the same PAW files. A threshold shift is the vacuum step of a blank, which is the same stack with a layer of HfO₂, less this stack's.", "check_against_measurements": "This method missed its check: for six elements, differences between mean shifts were 0.32 V off, where 0.25 was allowed and predicting no change gives 0.44. That supports a large change's direction, and not its size. The other quantities are unchecked. No measured shift was compared for Ge. Measured with Ti alone, in other stacks: about +0.25 V for 1 nm of its oxide (Maeng et al., Applied Physics Letters 96, 082905, 2010).", "limits": "There is no silicon channel, gate metal or fixed charge, and the layer was put at the interface by hand. The potentials have no explicit long-range electrostatics. PET-MAD's energies favour large dipoles more than r²SCAN's do, so it probably exaggerates differences between layers. The slab's free faces can set its gap. The melt's height is fixed by an assumed volume for each oxide, which the added thickness mostly repeats.", "note": "This is one small glass. Its step scatters from glass to glass by 0.6 to 1.2 V, depending on the layer, so only the mean of many is a prediction. A state's shares are as the DFT code divides it among the atoms, and another division would give other shares.", "zero_of_the_shifts": "The blank only adds HfO₂ to HfO₂, which should shift nothing, yet its vacuum step lies 0.26 ± 0.05 V from that of the stack with no layer, for an unknown cause. So the zero of these shifts is unsure by about that much, and those from the blank were mostly more negative than the measured ones. This layer's mean shift is negative from the blank and positive from the stack with no layer, so the calculation doesn't show which way it moves a threshold.", "threshold_shift_of_all_cells_V": {"mean": -0.12, "standard_error": 0.07, "cells": 124, "mean_from_the_stack_with_no_layer": 0.134}, "r2SCAN": {"vacuum_step_hafnia_less_silica_eV": -1.577, "slab_gap_eV": 3.011, "highest_filled_state_shares": {"O": 0.94, "Si": 0.0, "Hf": 0.05, "Ti": 0.01, "Ge": 0.0}, "lowest_empty_state_shares": {"O": 0.2, "Si": 0.0, "Hf": 0.01, "Ti": 0.75, "Ge": 0.04}, "threshold_shift_V": 0.523, "largest_force_left_eV_per_angstrom": 0.093, "dopants": {"Ge": {"effective_coordination_number": 3.95, "oxygen_bond_angstrom": 1.757, "share_of_its_oxygens_on_Si": 0.21, "share_of_its_oxygens_on_Hf": 0.5}, "Ti": {"effective_coordination_number": 4.22, "oxygen_bond_angstrom": 1.847, "share_of_its_oxygens_on_Si": 0.38, "share_of_its_oxygens_on_Hf": 0.44}}, "Si_O_Si_bridges": 42, "oxygens_on_one_Si": 12, "O_O_bonds": 0}, "structure_from_the_learned_potentials": {"cell_angstrom": [10.5, 10.5, 29.0], "elements": "O Si O O O Si Si Si Si O O Si O O Si O O Si O O O Si O O O O O Si Si Si O O O O O Si O Si O Si O O O Si Si O O O Si Si O O Si O Si O O O O O O Si O O Si O O O O O O Si Hf O O Hf O Hf O Hf O O Hf O Hf O O O O O Hf Hf Hf O O Hf O O O Hf O Hf O Hf O O O O Hf Hf Hf Hf O Hf O O O Hf O O O O O Hf O Hf O O O O Hf O O O O Hf O O O O O Hf O O Ti Ge Ge O O O O O O O O O O O O O Ge O O Ti Ti Ti Ge O", "tags": "000101101000011110101101111000110100010111000001100111101000011001010111222211211122221111112221221122221111221112222112212122111112211121222211111111111111111111111111", "positions_angstrom": [[9.705, 2.914, 5.311], [5.353, 4.503, 6.722], [2.316, 9.972, 5.836], [7.872, 3.669, 11.127], [0.91, 6.389, 7.652], [10.24, 6.861, 10.635], [6.414, 9.752, 11.061], [0.956, 6.766, 6.053], [3.007, 7.045, 13.257], [6.154, 0.969, 7.918], [7.594, 1.298, 5.75], [10.492, 2.656, 8.462], [0.578, 3.699, 7.366], [6.619, 8.607, 9.923], [4.016, 3.778, 9.356], [1.279, 6.974, 10.102], [10.193, 10.456, 10.215], [9.18, 1.547, 6.088], [5.128, 10.489, 10.376], [6.654, 5.392, 6.343], [3.116, 3.283, 13.297], [2.58, 9.698, 11.887], [1.204, 1.643, 8.84], [3.226, 8.212, 12.126], [10.069, 8.389, 15.222], [1.178, 9.661, 12.733], [9.587, 5.464, 10.167], [7.882, 5.614, 7.348], [3.874, 9.891, 6.373], [2.011, 6.292, 8.838], [10.057, 3.982, 12.537], [7.176, 6.231, 10.451], [5.508, 2.968, 6.205], [2.984, 5.681, 12.391], [10.183, 0.298, 5.738], [0.75, 9.684, 6.302], [4.953, 0.424, 5.67], [7.714, 7.513, 9.574], [9.308, 1.839, 7.686], [3.973, 4.4, 12.446], [7.504, 1.709, 17.524], [4.378, 3.961, 10.951], [0.666, 5.363, 5.23], [6.073, 1.426, 6.352], [3.725, 6.947, 6.535], [9.153, 5.271, 6.504], [5.13, 4.514, 8.343], [2.597, 4.716, 9.199], [9.367, 3.043, 11.416], [10.303, 4.247, 6.045], [4.221, 5.457, 6.078], [10.011, 3.06, 9.935], [1.029, 0.081, 9.307], [7.31, 0.137, 14.775], [8.031, 4.906, 10.106], [3.804, 10.355, 7.937], [9.442, 1.591, 12.084], [2.442, 7.147, 5.599], [4.506, 8.368, 6.298], [0.769, 9.697, 7.935], [0.193, 8.203, 5.836], [6.549, 9.318, 14.26], [7.65, 0.262, 10.881], [7.91, 7.113, 7.999], [4.909, 0.551, 8.887], [6.296, 9.267, 12.611], [7.689, 4.542, 8.57], [4.176, 2.147, 9.114], [3.37, 6.848, 8.131], [1.607, 7.385, 14.078], [9.201, 7.976, 10.051], [9.16, 0.138, 11.435], [0.912, 6.632, 23.332], [0.904, 2.629, 21.764], [0.912, 5.155, 21.948], [4.41, 1.378, 23.344], [9.758, 9.176, 20.022], [4.384, 9.392, 19.441], [2.662, 5.481, 23.764], [2.613, 4.758, 18.022], [6.792, 6.6, 19.045], [8.152, 5.196, 14.301], [6.16, 4.041, 22.238], [6.162, 0.229, 23.77], [0.908, 1.374, 23.344], [7.908, 10.408, 21.95], [9.319, 6.329, 16.732], [0.712, 8.564, 17.777], [1.363, 5.963, 18.997], [9.715, 0.464, 16.448], [7.829, 2.521, 19.431], [4.642, 2.328, 19.736], [7.911, 6.63, 23.335], [4.407, 7.878, 21.756], [0.91, 10.41, 21.942], [0.762, 2.51, 19.595], [2.659, 2.671, 23.718], [7.905, 2.631, 21.758], [9.667, 3.854, 20.08], [10.172, 10.37, 18.243], [6.163, 7.92, 23.712], [7.91, 1.379, 23.342], [4.411, 10.406, 21.955], [2.66, 4.039, 22.242], [4.598, 3.337, 17.921], [2.561, 8.836, 20.099], [3.846, 0.698, 19.089], [0.729, 3.735, 17.93], [6.16, 9.292, 22.24], [9.659, 9.295, 22.228], [3.454, 0.109, 14.745], [4.3, 7.386, 16.351], [1.27, 0.9, 18.619], [4.411, 6.625, 23.339], [2.654, 7.923, 23.709], [9.653, 2.675, 23.72], [7.906, 7.88, 21.749], [0.854, 7.752, 19.668], [2.675, 3.571, 19.836], [9.661, 5.486, 23.762], [4.41, 5.154, 21.949], [0.633, 4.227, 14.916], [9.661, 7.926, 23.699], [6.142, 5.076, 18.12], [4.407, 2.627, 21.759], [2.659, 9.292, 22.234], [4.685, 8.728, 17.697], [9.149, 9.505, 12.59], [9.471, 1.36, 19.49], [7.46, 8.005, 14.798], [9.757, 5.159, 18.373], [9.662, 0.231, 23.76], [6.16, 5.479, 23.763], [6.266, 9.149, 20.142], [6.314, 1.381, 19.944], [7.899, 8.069, 19.579], [2.656, 0.229, 23.763], [6.106, 3.967, 19.957], [7.91, 5.158, 21.947], [0.912, 7.88, 21.746], [6.157, 2.672, 23.713], [9.658, 4.043, 22.243], [8.007, 4.205, 18.098], [2.652, 9.058, 15.834], [1.318, 7.892, 16.035], [8.619, 7.839, 16.163], [4.643, 2.949, 16.197], [3.496, 0.193, 12.778], [4.171, 6.83, 14.371], [6.064, 3.882, 15.814], [4.245, 5.931, 18.018], [8.792, 2.665, 14.93], [9.502, 6.696, 19.624], [3.066, 3.815, 16.01], [2.234, 10.08, 10.329], [6.078, 6.324, 16.256], [4.72, 1.377, 15.606], [5.082, 9.219, 14.955], [8.335, 8.782, 17.636], [10.271, 7.03, 12.232], [2.004, 3.158, 14.663], [1.953, 1.468, 14.982], [5.378, 4.694, 13.264], [6.374, 5.328, 14.651], [8.207, 1.276, 15.938], [10.467, 8.464, 13.31], [9.508, 4.041, 14.203], [2.318, 6.507, 16.583]]}, "structure_after_r2SCAN": {"cell_angstrom": [10.5, 10.5, 29.0], "elements": "O Si O O O Si Si Si Si O O Si O O Si O O Si O O O Si O O O O O Si Si Si O O O O O Si O Si O Si O O O Si Si O O O Si Si O O Si O Si O O O O O O Si O O Si O O O O O O Si Hf O O Hf O Hf O Hf O O Hf O Hf O O O O O Hf Hf Hf O O Hf O O O Hf O Hf O Hf O O O O Hf Hf Hf Hf O Hf O O O Hf O O O O O Hf O Hf O O O O Hf O O O O Hf O O O O O Hf O O Ti Ge Ge O O O O O O O O O O O O O Ge O O Ti Ti Ti Ge O", "tags": "000101101000011110101101111000110100010111000001100111101000011001010111222211211122221111112221221122221111221112222112212122111112211121222211111111111111111111111111", "positions_angstrom": [[9.705, 2.914, 5.311], [5.353, 4.503, 6.722], [2.316, 9.972, 5.836], [7.921, 3.754, 11.157], [0.91, 6.389, 7.652], [10.267, 6.903, 10.614], [6.515, 9.874, 10.961], [0.956, 6.766, 6.053], [3.243, 7.32, 13.096], [6.154, 0.969, 7.918], [7.594, 1.298, 5.75], [10.492, 2.656, 8.462], [0.578, 3.699, 7.366], [6.704, 8.714, 9.846], [4.01, 3.781, 9.326], [1.304, 7.014, 10.086], [10.252, 10.493, 10.196], [9.18, 1.547, 6.088], [5.161, 10.536, 10.371], [6.654, 5.392, 6.343], [3.179, 3.584, 13.171], [2.719, 9.932, 11.767], [1.204, 1.643, 8.84], [3.466, 8.506, 12.006], [10.281, 8.75, 15.011], [1.292, 9.861, 12.559], [9.591, 5.526, 10.122], [7.882, 5.614, 7.348], [3.874, 9.891, 6.373], [2.011, 6.292, 8.838], [10.189, 4.137, 12.415], [7.195, 6.299, 10.437], [5.508, 2.968, 6.205], [3.174, 5.969, 12.217], [10.183, 0.298, 5.738], [0.75, 9.684, 6.302], [4.953, 0.424, 5.67], [7.756, 7.565, 9.551], [9.308, 1.839, 7.686], [4.089, 4.635, 12.31], [7.674, 2.102, 17.295], [4.455, 4.047, 10.874], [0.666, 5.363, 5.23], [6.073, 1.426, 6.352], [3.725, 6.947, 6.535], [9.153, 5.271, 6.504], [5.13, 4.514, 8.343], [2.583, 4.712, 9.187], [9.426, 3.143, 11.399], [10.303, 4.247, 6.045], [4.221, 5.457, 6.078], [10.024, 3.119, 9.908], [1.063, 0.096, 9.269], [7.439, 0.536, 14.502], [8.037, 4.961, 10.094], [3.804, 10.355, 7.937], [9.512, 1.696, 12.073], [2.442, 7.147, 5.599], [4.506, 8.368, 6.298], [0.769, 9.697, 7.935], [0.193, 8.203, 5.836], [6.707, 9.671, 14.101], [7.725, 0.411, 10.772], [7.91, 7.113, 7.999], [4.909, 0.551, 8.887], [6.411, 9.43, 12.502], [7.689, 4.542, 8.57], [4.162, 2.149, 9.109], [3.37, 6.848, 8.131], [1.84, 7.653, 13.906], [9.24, 8.023, 10.029], [9.216, 0.268, 11.38], [1.142, 7.151, 23.031], [1.133, 3.149, 21.462], [1.141, 5.674, 21.647], [4.64, 1.897, 23.043], [9.979, 9.691, 19.72], [4.606, 9.913, 19.187], [2.891, 6.001, 23.463], [2.839, 5.254, 17.786], [7.068, 7.056, 18.737], [8.268, 5.661, 14.035], [6.389, 4.561, 21.937], [6.391, 0.749, 23.469], [1.138, 1.894, 23.042], [8.137, 10.928, 21.648], [9.503, 6.749, 16.494], [0.924, 9.054, 17.496], [1.582, 6.467, 18.744], [9.874, 0.9, 16.118], [8.042, 2.986, 19.161], [4.86, 2.821, 19.454], [8.14, 7.15, 23.033], [4.636, 8.398, 21.455], [1.14, 10.929, 21.641], [0.994, 2.985, 19.295], [2.888, 3.191, 23.417], [8.135, 3.151, 21.457], [9.896, 4.336, 19.806], [10.378, 10.871, 17.925], [6.392, 8.44, 23.41], [8.139, 1.899, 23.041], [4.64, 10.926, 21.654], [2.89, 4.559, 21.941], [4.804, 3.811, 17.654], [2.777, 9.357, 19.806], [4.046, 1.208, 18.8], [0.959, 4.228, 17.671], [6.389, 9.812, 21.938], [9.889, 9.815, 21.927], [3.622, 0.551, 14.573], [4.528, 7.845, 16.145], [1.481, 1.405, 18.256], [4.64, 7.145, 23.038], [2.883, 8.443, 23.408], [9.882, 3.195, 23.419], [8.135, 8.4, 21.448], [1.073, 8.261, 19.382], [2.897, 4.068, 19.584], [9.891, 6.006, 23.461], [4.639, 5.674, 21.648], [0.716, 4.624, 14.766], [9.89, 8.446, 23.398], [6.381, 5.531, 17.818], [4.636, 3.147, 21.458], [2.888, 9.812, 21.933], [4.886, 9.201, 17.47], [9.214, 9.602, 12.492], [9.709, 1.852, 19.197], [7.651, 8.405, 14.615], [9.975, 5.629, 18.144], [9.891, 0.751, 23.459], [6.39, 5.999, 23.461], [6.498, 9.641, 19.849], [6.522, 1.867, 19.702], [8.118, 8.547, 19.298], [2.885, 0.749, 23.462], [6.336, 4.451, 19.675], [8.139, 5.678, 21.646], [1.142, 8.4, 21.444], [6.386, 3.192, 23.412], [9.888, 4.563, 21.942], [8.239, 4.637, 17.817], [2.849, 9.469, 15.581], [1.531, 8.302, 15.808], [8.81, 8.253, 15.943], [4.805, 3.421, 15.934], [3.561, 0.525, 12.618], [4.461, 7.121, 14.172], [6.209, 4.396, 15.603], [4.486, 6.398, 17.791], [8.808, 3.137, 14.748], [9.737, 7.197, 19.359], [3.21, 4.259, 15.79], [2.339, 10.172, 10.205], [6.308, 6.805, 16.032], [4.918, 1.849, 15.344], [5.245, 9.603, 14.81], [8.546, 9.256, 17.364], [10.338, 7.096, 12.209], [2.081, 3.535, 14.542], [2.09, 1.845, 14.886], [5.499, 4.958, 13.084], [6.465, 5.804, 14.385], [8.325, 1.673, 15.688], [10.612, 8.635, 13.134], [9.594, 4.474, 14.027], [2.559, 6.95, 16.372]]}, "run_times": ["melt and quench of 2 cells with the learned potential PET-MAD, 64 runs (168 atoms): 2,103 to 5,665 s each on 4 vCPUs (AMD EPYC, Intel Xeon).", "r²SCAN relaxation, 126 runs (168 atoms): 106 to 608 s each on 16 vCPUs (AMD EPYC, Intel Xeon).", "HSE06 single point, 4 runs (168 atoms): 455 to 755 s each on 16 vCPUs (AMD EPYC)."]}